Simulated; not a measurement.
{"formula": "Cs3Ga4Al5", "space_group": "I-4m2", "property": "spin–orbit splittings at the band edges", "method": {"name": "r²SCAN with spin–orbit coupling", "program": "dft", "known_error": "In our tests on 11 semiconductors with no atom heavier than tellurium, r²SCAN's split-off energies were typically 5% under the measured ones (in Carrier and Wei, arXiv:cond-mat/0403409), while its gaps are usually too narrow, and its spin splittings have had only one test against measurement (Sakano et al., arXiv:1205.3005)."}, "notes": ["The bands, and so the gap, were made self-consistent with spin–orbit coupling, with no atom moved.", "Coordinates of k are in the reciprocal axes of the conventional cell."], "caution": "The crystal's structure or ground state is in some doubt; see the notes after the results.", "structure": {"cell": {"a": 6.469, "c": 15.398}, "sites": [["Cs", "2a", 0, 0, 0], ["Cs", "4f", 0, 0.5, 0.1259], ["Ga", "8i", 0.3097, 0, 0.3887], ["Al", "2b", 0, 0, 0.5], ["Al", "8i", 0.2137, 0, 0.2229]], "relaxed_in": "r²SCAN", "starting_structure": "a guess, made by putting other elements into another crystal's structure, and relaxing or resizing it with learned potentials"}, "values": {"r²SCAN_gap_without_the_coupling_eV": 0.12, "r²SCAN_gap_with_the_coupling_eV": 0.12, "valence_top_at": "near k = (0.38, 0.37, 0)", "conduction_bottom_at": "zone-boundary point k = (0, 0, 1)", "valence_spin_splitting_meV": 9, "conduction_spin_splitting_meV": 0, "conduction_spin_splitting_coefficient_α_eV_Å": "under 0.05"}, "ground_state": {"method": "r²SCAN", "program": "dft", "energy_above_hull_meV_per_atom": 0, "magnetic_order": "none"}, "notes_on_the_results": {"notes": ["Without the coupling, neither edge is a threefold level that lies clear of the other bands, so no split-off energy is given.", "Spins at the valence edge: the band's two branches lie 9.2 meV apart. The edge lies 0.172 Å⁻¹ from the zone-boundary point k = (0.5, 0.5, 0), where time reversal makes them meet, and 378 meV higher than the band there. That is more than the splitting, so the edge has been moved by something else, and no linear coefficient describes it. Close to that point the band's branches part by 2αk, with α of 0.63 eV Å along [1 1 0] and 0.08 across it, which doesn't count as the edge's.", "Spins at the conduction edge: the band's two branches lie within 1 meV of each other. Near the zone-boundary point k = (0, 0, 1) they have no splitting that is linear in k, or one with a coefficient under 0.05 eV Å. The fit gives about 0.007, which is too small to be resolved here.", "The remaining notes are on the crystal's structure and ground state.", "In r²SCAN, a gap as narrow as this crystal's is often half the real one, or less."]}, "run_times": {"this_property": ["r²SCAN+SOC single point with band energies (12 atoms, 75 k-points, with a search for the band edges over many further k-points): 16 s on 16 vCPUs (AMD EPYC)."]}}